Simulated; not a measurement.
{"formula": "MnIn2O5", "space_group": "Pnma", "property": "orbital make-up of the electronic states", "method": {"name": "r²SCAN+U (U = 1.7 eV on Mn), with Löwdin's projections of the states", "program": "our DFT code", "known_error": "In our tests on eleven compounds of Cr to Ni, VASP's U, which acts on other orbitals than our DFT code's, gave the d states 1 to 9 points more of the valence edge, in one made the lowest empty state another band's, and moved the d states' centre up by up to 0.4 eV and the anion's p down by up to 0.6 in the five where those were compared, while another choice of orbitals often changes a share by 10 to 60% of itself."}, "notes": ["Our DFT code projects the states on free atoms' orbitals, made orthogonal by Löwdin's method, and our own script averages over energy, so counts and shares are approximate.", "A shell's centre is the mean energy of the middle 80% of its filled states, over all its element's atoms, and its marks are the means around their 10% and 90% points. Its count includes its share of the bonds, so a formally empty shell has one too.", "What a shell has below the lowest energy that is counted, as in the 2s bands of N, O and F, is left out, so its count can be short.", "Energies are from the valence-band top, and states are counted down to −12 eV, or −17 for In 5s. A shell may have gaps between its marks, so its centre is a mean and needn't be a level. Weight in a distant band can pull a mark far out, and the centre too.", "The U lowers the filled states of the shell that it acts on and raises the empty ones, so these figures depend on its size.", "The shares of the highest filled and the lowest empty state are means over any states that are degenerate with them. Those within 0.3 eV can differ, since a flatter band nearby can outweigh that state.", "The rest of the states lies in shells that aren't named, such as most elements' outer s, or in no orbital, as between the atoms. Most metals' empty p shells aren't projected on, so their neighbours' counts and shares take in part of that weight.", "These states are calculated without spin–orbit coupling, which would split In 5p.", "The remaining notes are on the crystal's structure and ground state.", "In our tests on oxides, the gap in r²SCAN with a U missed measured ones by 0.5 eV on average, and was about as often too wide as too narrow.", "r²SCAN+U can choose the wrong magnetic order, or give one to a crystal that really has none."], "structure": {"cell": {"a": 7.084, "b": 3.539, "c": 14.528}, "sites": [["Mn", "4c", 0.0968, 0.25, 0.0712], ["In", "4c", 0.0991, 0.25, 0.4165], ["In", "4c", 0.177, 0.25, 0.7562], ["O", "4c", 0.238, 0.25, 0.1757], ["O", "4c", 0.3379, 0.25, 0.0043], ["O", "4c", 0.3751, 0.25, 0.3509], ["O", "4c", 0.432, 0.25, 0.5452], ["O", "4c", 0.4383, 0.25, 0.8264]], "relaxed_in": "r²SCAN+U (U = 1.7 eV on Mn)", "starting_structure": "a calculated one from the Alexandria database"}, "values": {"filled_shells": {"Mn 3d": {"electrons_per_atom": 4.8, "centre_eV": -3.84, "lower_mark_eV": -6.0, "upper_mark_eV": -1.1}, "In 5s": {"electrons_per_atom": 0.6, "centre_eV": -5.07, "lower_mark_eV": -6.0, "upper_mark_eV": -3.0}, "In 5p": {"electrons_per_atom": 0.7, "centre_eV": -3.37, "lower_mark_eV": -5.2, "upper_mark_eV": -1.5}, "O 2p": {"electrons_per_atom": 4.9, "centre_eV": -2.69, "lower_mark_eV": -5.4, "upper_mark_eV": -0.6}}, "shares_within_0.3_eV_of_the_valence_band_top_percent": {"O 2p": 76, "Mn 3d": 21, "In 5p": 1, "the rest": 2}, "shares_within_0.3_eV_of_the_conduction_band_bottom_percent": {"Mn 3d": 56, "O 2p": 24, "In 5s": 6, "In 5p": 1, "the rest": 12}, "shares_of_the_highest_filled_state_percent": {"O 2p": 72, "Mn 3d": 25, "In 5p": 1, "the rest": 2}, "shares_of_the_lowest_empty_state_percent": {"Mn 3d": 45, "In 5s": 19, "O 2p": 18, "the rest": 18}}, "ground_state": {"method": "r²SCAN+U", "program": "our DFT code", "energy_above_hull_meV_per_atom": 36, "magnetic_order": "antiferromagnetic"}, "run_times": {"this_property": ["Our DFT code, r²SCAN+U single point with density of states (32 atoms, 84 k-points, 512-point k-mesh for the density of states, spin-polarised): 5.5 min on 16 vCPUs (AMD EPYC)."]}}